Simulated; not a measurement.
{"formula": "AgInSnSe4", "space_group": "Imma", "property": "lattice thermal conductivity", "of": {"temperature_K": 300}, "method": {"name": "the phonons' Boltzmann equation with three-phonon, four-phonon and isotope scattering, and wave-like tunnelling between branches, on forces from r²SCAN+rVV10", "program": "The DFT code, phono3py 4.13 and FourPhonon 1.3, with our own scripts for the force constants", "known_error": "In our test of r²SCAN near 300 K on 44 crystals that are bonded in three dimensions, it lay typically 13% above single crystals' measured values and 50% above polycrystals', and one in ten was off by a factor of 2."}, "notes": ["The crystal is taken as perfectly ordered, and any mixing of its elements on one kind of site, as in a solid solution, would usually lower the conductivity, and greatly if their masses differ widely.", "The conductivity is a mean over directions, for the perfect lattice as it is at 0 K, whether or not that survives to this temperature.", "The force constants were fitted to the forces in 100 randomly displaced supercells, without the long-range forces of Born charges, for which the crystal's gap in r²SCAN+rVV10 is too narrow.", "The strongest bonds set the cubic forces' share, which says little of a loosely held atom.", "The carriers' medians are weighted by the heat that each mode carries, and that of the free path needn't be the product of the other two. These medians follow whichever modes still carry the heat, so more scattering can raise them.", "Branches are counted from the lowest at each wavevector.", "The phonons' mesh has 630 wavevectors, and a listed mode's share of the heat is that of all its equivalent wavevectors together. The modes nearest Γ also stand for the longer waves that the mesh misses, so their shares, and those of the lowest frequencies, depend on the mesh.", "Tunnelling between branches is in the conductivity, and is left out of the shares of the heat and of the medians.", "An element's sites are numbered in the order in which the structure lists them.", "Wavevectors q are in the reciprocal axes of the conventional cell.", "The values leave out spin–orbit coupling.", "The remaining notes are on the crystal's structure and ground state.", "r²SCAN+rVV10 puts Cu's and Ag's filled d levels too high, so such a compound's gap is typically 0.6 to 1.1 eV too narrow, and can close."], "structure": {"cell": {"a": 7.981, "b": 8.007, "c": 11.278}, "sites": [["Ag", "4e", 0, 0.25, 0.6331], ["In", "4c", 0.25, 0.25, 0.25], ["Sn", "4a", 0, 0, 0], ["Se", "8h", 0, 0.0168, 0.2386], ["Se", "8i", 0.2349, 0.25, 0.004]], "relaxed_in": "r²SCAN+rVV10", "starting_structure": "a calculated one from the Alexandria database"}, "values": {"conductivity_W_per_m_K": 1.8, "conductivity_by_axis_W_per_m_K": {"a": 1.7, "b": 1.9, "c": 1.8}, "isotopically_pure_conductivity_W_per_m_K": 1.8, "conductivity_in_100_nm_grains_W_per_m_K": 1.1, "conductivity_by_axis_within_one_100_nm_grain_W_per_m_K": {"a": 1.0, "b": 1.2, "c": 1.1}, "frequency_below_which_heat_is_carried_in_100_nm_grains_cm-1": {"50%": 33, "90%": 110}, "percent_of_heat_by_the_lowest_three_branches_in_100_nm_grains": 60, "lattice_thermal_diffusivity_mm2_per_s": 1.1, "isochoric_heat_capacity_MJ_per_m3_K": 1.55, "heat_carriers": {"median_free_path_nm": 61, "median_speed_km_per_s": 1.9, "median_lifetime_ps": 27, "percent_of_heat_capacity_that_carries_half_the_heat": 0.31}, "frequency_below_which_heat_is_carried_cm-1": {"50%": 24, "90%": 89}, "percent_of_heat_by_frequency_cm-1": {"0 to 20": 38, "20 to 40": 37, "40 to 60": 6, "60 to 80": 5, "80 to 100": 5, "100 to 120": 3, "over 120": 5}, "percent_of_heat_by_branch": {"1": 20, "2": 35, "3": 21, "4": 1, "5": 3, "6": 2, "7 to 42": 18}, "modes_that_carry_the_most_heat": [{"branch": 3, "at": "q = (1/9, 0, 0)", "equivalent_wavevectors": 2, "frequency_cm-1": 18, "speed_km_per_s": 3.7, "lifetime_ps": 90, "percent_of_heat": 4.3}, {"branch": 2, "at": "q = (0, 1/7, 0)", "equivalent_wavevectors": 2, "frequency_cm-1": 13, "speed_km_per_s": 2.2, "lifetime_ps": 180, "percent_of_heat": 4.1}, {"branch": 2, "at": "q = (0, 0, 1/5)", "equivalent_wavevectors": 2, "frequency_cm-1": 13, "speed_km_per_s": 2.1, "lifetime_ps": 190, "percent_of_heat": 4.1}, {"branch": 2, "at": "q = (1/9, 0, 0)", "equivalent_wavevectors": 2, "frequency_cm-1": 10, "speed_km_per_s": 2.1, "lifetime_ps": 250, "percent_of_heat": 3.6}, {"branch": 3, "at": "q = (0, 1/7, 1/5)", "equivalent_wavevectors": 4, "frequency_cm-1": 34, "speed_km_per_s": 3.9, "lifetime_ps": 28, "percent_of_heat": 3.3}, {"branch": 3, "at": "q = (0, 1/7, 0)", "equivalent_wavevectors": 2, "frequency_cm-1": 24, "speed_km_per_s": 3.8, "lifetime_ps": 42, "percent_of_heat": 2.9}, {"branch": 1, "at": "q = (1/9, 1/7, 0)", "equivalent_wavevectors": 4, "frequency_cm-1": 15, "speed_km_per_s": 2.0, "lifetime_ps": 92, "percent_of_heat": 2.9}, {"branch": 3, "at": "q = (1/9, 1/7, 0)", "equivalent_wavevectors": 4, "frequency_cm-1": 27, "speed_km_per_s": 3.5, "lifetime_ps": 30, "percent_of_heat": 2.8}], "heat_capacity_weighted_anharmonic_linewidth_percent_of_frequency": 3.8, "cubic_forces_at_classical_thermal_displacements_percent_of_harmonic": 21, "four_phonon_percent_of_heat_carrying_phonons_scattering": 12, "tunnelling_percent_of_conductivity": 12}, "measured": ["Measured on AgInSnSe4 (alloy, I-42d): thermal conductivity 0.47 W/(m K) (295 K)."], "ground_state": {"method": "r²SCAN+rVV10", "program": "dft", "energy_above_hull_meV_per_atom": 0, "magnetic_order": "none"}, "notes_on_the_results": {"notes": ["The conductivity would be 13% higher without four-phonon scattering, and unchanged in the relaxation-time approximation.", "Our own correction for the longest sound waves, which phono3py's mesh samples poorly, gives 16% of the conductivity.", "The grains' walls are taken to scatter every phonon. The conductivity in grains includes 0.21 W/(m K) of tunnelling, which was calculated again with the walls' scattering added to the modes' widths. The values by axis within one grain include tunnelling.", "Tunnelling isn't calculated again for the mean values without four-phonon scattering and with one isotope of each element, but is held at 0.20 W/(m K).", "By the fitted force constants, the lowest optical mode at Γ is 42 cm⁻¹, with 53% of its kinetic energy on In, 33% on Se (27% on Se2) and 14% on Sn; and the lowest mode of the waves that double the cell, at q = (0, 1/2, 1/2), is 24 cm⁻¹, moving the atoms mostly along a, with 39% of its kinetic energy on Se (26% on Se1 and 13% on Se2), 31% on In and 22% on Ag. Under 40 cm⁻¹ the fit can be off by tens of cm⁻¹, and can hide a weak instability. A mode can be low because its atoms are heavy, so these shares needn't show which atom is held most loosely.", "A separate calculation of its harmonic spectrum, by frozen waves, found no imaginary mode at its own wavevectors."]}, "run_times": {"this_property": ["Drawing of randomly displaced supercells: 1 s on 4 vCPUs (Intel Xeon).", "r²SCAN+rVV10 single point, 104 runs: from 12 s (42 atoms, 18 k-points) to 2.9 min (70 atoms, 12 k-points) on 16 vCPUs, summing to 1.8 h.", "phono3py and FourPhonon, phonon Boltzmann transport with three-phonon scattering and randomly sampled four-phonon processes, after a fit of force constants to given forces (14 atoms, 630 three-phonon q-points): 5.7 min on 16 vCPUs (AMD EPYC).", "Together these used 31 vCPU-hours."]}}